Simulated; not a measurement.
{"formula": "CuBeGaSe3", "space_group": "Cm", "property": "infrared spectrum", "method": {"name": "r²SCAN, from the harmonic vibrations at Γ and the Born charges", "program": "dft", "known_error": "In our tests of r²SCAN on 200 measured infrared and Raman lines of 41 crystals, half of the frequencies were within 1.6% and nine in ten within 7%, soft ones worst, but no intensity was compared with a measurement."}, "notes": ["By symmetry, the optical modes are 10A′ + 5A″, seen in both Raman and infrared spectra.", "Only a few kinds of bond are examined in naming a mode's motion, so it may also stretch others.", "The lines are at their harmonic, transverse frequencies. Stability away from Γ wasn't calculated. Intensities are areas, averaged over directions and for a mole of the formula as it's written. A relative one has the largest as 100. Brackets give the direction of the field that is absorbed. Only the main shares of the kinetic energy are given.", "The remaining notes are on the crystal's structure and ground state.", "r²SCAN puts Cu's and Ag's filled d levels too high, so such a compound's gap is typically 0.6 to 1.1 eV too narrow, and can close."], "caution": "Some of these results are doubtful; see the notes after them.", "structure": {"cell": {"a": 12.736, "b": 3.841, "c": 5.482, "beta": 115.42}, "sites": [["Cu", "2a", 0, 0, 0], ["Be", "2a", 0.3395, 0, 0.3417], ["Ga", "2a", 0.6694, 0, 0.6829], ["Se", "2a", 0.1771, 0, 0.4139], ["Se", "2a", 0.4933, 0, 0.7338], ["Se", "2a", 0.8373, 0, 0.1153]], "relaxed_in": "r²SCAN", "starting_structure": "a calculated one, made by putting other elements into a structure from the Materials Project or the Crystallography Open Database and relaxing it with the learned potential PET-OMat"}, "values": {"infrared_active_lines": 15, "strongest_line_cm-1": 410, "its_intensity_km_per_mol": 422, "total_intensity_km_per_mol": 1693, "highest_polar_longitudinal_frequency_cm-1": 532, "lines": [{"frequency_cm-1": 70, "symmetry": "A″ (∥ b)", "relative_intensity": 0, "raman_active": true, "kinetic_energy": "Se 43%, Cu 38%, Ga 19%"}, {"frequency_cm-1": 105, "symmetry": "A″ (∥ b)", "relative_intensity": 2, "raman_active": true, "kinetic_energy": "Se 73%, Ga 18%"}, {"frequency_cm-1": 107, "symmetry": "A′ (⊥ b)", "relative_intensity": 0, "raman_active": true, "kinetic_energy": "Cu 52%, Se 30%, Ga 18%"}, {"frequency_cm-1": 120, "symmetry": "A′ (⊥ b)", "relative_intensity": 0, "raman_active": true, "kinetic_energy": "Cu 45%, Se 35%, Ga 19%"}, {"frequency_cm-1": 173, "symmetry": "A′ (⊥ b)", "relative_intensity": 3, "raman_active": true, "kinetic_energy": "Se 85%"}, {"frequency_cm-1": 179, "symmetry": "A′ (⊥ b)", "relative_intensity": 5, "raman_active": true, "kinetic_energy": "Se 64%, Cu 27%"}, {"frequency_cm-1": 188, "symmetry": "A′ (⊥ b)", "relative_intensity": 10, "raman_active": true, "kinetic_energy": "Se 57%, Cu 34%"}, {"frequency_cm-1": 196, "symmetry": "A″ (∥ b)", "relative_intensity": 6, "raman_active": true, "kinetic_energy": "Se 56%, Cu 43%"}, {"frequency_cm-1": 202, "symmetry": "A′ (⊥ b)", "relative_intensity": 0, "raman_active": true, "kinetic_energy": "Se 98%"}, {"frequency_cm-1": 221, "symmetry": "A″ (∥ b)", "relative_intensity": 29, "raman_active": true, "kinetic_energy": "Se 56%, Ga 44%"}, {"frequency_cm-1": 255, "symmetry": "A′ (⊥ b)", "relative_intensity": 26, "raman_active": true, "kinetic_energy": "Se 51%, Ga 49%"}, {"frequency_cm-1": 268, "symmetry": "A′ (⊥ b)", "relative_intensity": 31, "raman_active": true, "kinetic_energy": "Ga 54%, Se 46%"}, {"frequency_cm-1": 410, "symmetry": "A″ (∥ b)", "relative_intensity": 100, "raman_active": true, "kinetic_energy": "Be 91%", "motion": "stretches Be–Se"}, {"frequency_cm-1": 442, "symmetry": "A′ (⊥ b)", "relative_intensity": 94, "raman_active": true, "kinetic_energy": "Be 94%", "motion": "stretches Be–Se"}, {"frequency_cm-1": 510, "symmetry": "A′ (⊥ b)", "relative_intensity": 93, "raman_active": true, "kinetic_energy": "Be 95%", "motion": "stretches Be–Se"}]}, "ground_state": {"method": "r²SCAN", "program": "dft", "energy_above_hull_meV_per_atom": 27, "magnetic_order": "none"}, "notes_on_the_results": {"notes": ["The second strongest line, at 442 cm⁻¹, is 94% as strong as the strongest, so a small error could make them change places.", "The Born charges, as means over directions and each element's atoms, are 0.77 for Cu, 1.76 for Be, 2.62 for Ga and −1.72 for Se. A line's dipole needn't follow from the mean Born charges, since their principal values run from −2.23 to −1.04 for Se."]}, "run_times": {"this_property": ["r²SCAN DFPT Γ-point phonons, permittivity and Born charges with their ground state (6 atoms, 192 k-points, 1,296-point k-mesh for the density and further k-points of its own for the field's response): 2.0 min on 16 vCPUs (AMD EPYC)."]}}